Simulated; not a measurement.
{"formula": "Mg2Pd9Sn", "space_group": "P4/mmm", "property": "Bader charges", "method": {"name": "r²SCAN, with Bader's analysis of the density", "program": "our DFT code", "known_error": "In our tests on over 100 crystals, our DFT code's and VASP's mean charges of an element differed by 0.01 e in the median, and by about 0.3 e at most, in perchlorates, where our DFT code's match a calculation with all the electrons."}, "notes": ["Sites are numbered by element in the order of the structure's list, and are given only where an element's atoms differ by 0.05 e or more.", "A Bader charge is not an oxidation state: in a salt it's usually smaller, and in an alloy it also counts how the atoms share the space.", "Our own script averages the atoms' charges, and gives any maximum of the density on a bond between two like atoms of a non-metal or metalloid to those atoms.", "Electrons between the atoms, as in an electride, count as an atom's unless the density has a maximum there.", "The values leave out spin–orbit coupling."], "structure": {"cell": {"a": 3.975, "c": 11.756}, "sites": [["Mg", "2g", 0, 0, 0.3357], ["Pd", "1c", 0.5, 0.5, 0], ["Pd", "2e", 0, 0.5, 0.5], ["Pd", "2h", 0.5, 0.5, 0.3353], ["Pd", "4i", 0, 0.5, 0.1692], ["Sn", "1a", 0, 0, 0]], "relaxed_in": "r²SCAN", "starting_structure": "a calculated one from the Alexandria database"}, "values": {"mean_charges_e": {"Mg": 1.62, "Pd": -0.46, "Sn": 0.9}, "charges_of_unlike_sites_e": {"Pd1": -0.3, "Pd2": -0.56, "Pd3": -0.52, "Pd4": -0.42}, "mean_basin_volumes_Å3": {"Mg": 5.4, "Pd": 17.8, "Sn": 15.2}}, "ground_state": {"method": "r²SCAN", "program": "our DFT code", "energy_above_hull_meV_per_atom": 15, "magnetic_order": "none"}, "run_times": {"this_property": ["Our DFT code, r²SCAN single point with Bader charges (12 atoms, 486 k-points): 69 s on 4 vCPUs (Intel Xeon)."]}}